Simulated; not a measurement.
{"formula": "Sr4Ta2O9", "space_group": "P6_3/m", "property": "elastic stiffness", "method": {"name": "r²SCAN, from the stresses under strains of about 1% with the atoms relaxed, at 0 K", "program": "dft", "known_error": "In our tests of r²SCAN on semiconductors and insulators without moments, the bulk modulus was typically 6% from the measured one (167 crystals), and the shear modulus 4%, mostly too high (57)."}, "notes": ["The constants are the independent ones, in Voigt's notation, with x along a and y in the plane of a and b.", "The first three moduli are a polycrystal's, as Hill's means of Reuss's and Voigt's bounds, and they give the sound speeds and the Debye temperature. The hydrostatic bulk modulus is a single crystal's, in the limit of zero pressure. The minimum conductivity is Cahill's estimate of what vibrations alone would carry in the same solid fully disordered, at high temperature, and isn't the crystal's.", "An elastically stable crystal can still have unstable vibrations.", "The values leave out spin–orbit coupling.", "The remaining notes are on the crystal's structure and ground state.", "In a wide-gap oxide of Ti, V, Nb, Ta, Mo or W, the gap in r²SCAN is typically 0 to 15% below the measured edge of absorption, by our tests."], "structure": {"cell": {"a": 5.886, "c": 15.69}, "sites": [["Sr", "2a", 0, 0, 0.25], ["Sr", "2b", 0, 0, 0], ["Sr", "4f", "1/3", "2/3", 0.1374], ["Ta", "4f", "1/3", "2/3", 0.6548], ["O", "6h", 0.4496, 0.04, 0.25], ["O", "12i", 0.0823, 0.3505, 0.6029]], "relaxed_in": "r²SCAN", "starting_structure": "a calculated one from the Materials Project"}, "values": {"bulk_modulus_GPa": 95.5, "shear_modulus_GPa": 44.5, "young_modulus_GPa": 115, "poisson_ratio": 0.3, "elastically_stable": true, "elastic_constants_GPa": {"C11": 182, "C12": 88.2, "C13": 59.1, "C33": 116, "C44": 42.8}, "density_g_per_cm3": 6.04, "hydrostatic_bulk_modulus_GPa": 91.6, "bulk_modulus_bounds_GPa": [91.6, 99.3], "shear_modulus_bounds_GPa": [44.1, 44.8], "universal_anisotropy_index": 0.17, "bulk_over_shear_modulus": 2.15, "young_moduli_along_x_y_z_GPa": [130, 130, 90.2], "linear_compressibilities_along_x_y_z_per_TPa": [2.33, 2.33, 6.25], "longitudinal_sound_speed_km_per_s": 5.06, "transverse_sound_speed_km_per_s": 2.71, "mean_sound_speed_km_per_s": 3.03, "debye_temperature_K": 360, "minimum_lattice_thermal_conductivity_W_per_m_K": 0.93}, "ground_state": {"method": "r²SCAN", "program": "dft", "energy_above_hull_meV_per_atom": 7, "magnetic_order": "none"}, "notes_on_the_results": {"notes": ["The remaining notes are on the crystal's structure and ground state.", "The crystal's relaxation began in space group P-1 with 30 atoms in the primitive cell, and ended within 0.03 Å of the higher symmetry of space group P6_3/m.", "The crystal lies 7 meV per atom above another structure of this formula, one from Alexandria in space group P2_1/c."]}, "run_times": {"this_property": ["r²SCAN relaxation in a fixed cell for the elastic constants, 13 runs (30 atoms, 40 k-points): from 16 s (1 step) to 41 s (6 steps) on 16 vCPUs (AMD EPYC), summing to 7.4 min."]}}